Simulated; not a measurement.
{"formula": "Ba7Sc6Al2O19", "space_group": "P6_3/mmc", "property": "dielectric response", "method": {"name": "r²SCAN perturbation theory, at 0 K", "program": "dft"}, "notes": ["The indices and the reflectance, at normal incidence, hold well below the gap and above the vibrations, and the polarisability is by Clausius and Mossotti's relation. A single permittivity is a mean over directions, and the single index and the reflectance follow from the mean electronic permittivity. The principal indices are listed lowest first, and the birefringence is their spread.", "Tensors have x along a and y in the plane of a and b, and a Born tensor is that of the atom at its site's listed position, with a row for each direction of the field. An element's sites are numbered in the structure's order.", "The listed frequencies are harmonic, at Γ and transverse, with each degenerate set given once, and a negative one is imaginary. Stability away from Γ wasn't calculated.", "The remaining notes are on the crystal's structure and ground state.", "The gap in r²SCAN is typically 20 to 30% too narrow, by our tests."], "structure": {"cell": {"a": 5.797, "c": 35.323}, "sites": [["Ba", "2b", 0, 0, 0.25], ["Ba", "4e", 0, 0, 0.0535], ["Ba", "4f", "1/3", "2/3", 0.107], ["Ba", "4f", "1/3", "2/3", 0.6723], ["Sc", "4e", 0, 0, 0.1483], ["Sc", "4f", "1/3", "2/3", 0.0052], ["Sc", "4f", "1/3", "2/3", 0.5787], ["Al", "4f", "1/3", "2/3", 0.2011], ["O", "2c", "1/3", "2/3", 0.25], ["O", "12k", 0.166, 0.332, 0.6123], ["O", "12k", 0.1684, 0.3368, 0.1848], ["O", "12k", 0.4952, 0.9904, 0.5381]], "relaxed_in": "r²SCAN", "starting_structure": "a calculated one from the Materials Project"}, "values": {"static_permittivity": null, "electronic_permittivity": 3.93, "ionic_permittivity": null, "refractive_index": 1.98, "principal_refractive_indices": [1.977, 1.977, 1.992], "birefringence": 0.015, "reflectance_below_the_gap": 0.108, "electronic_polarisability_Å3_per_formula_unit": 60.6, "static_permittivity_tensor": null, "electronic_permittivity_tensor": [[3.91, 0, 0], [0, 3.91, 0], [0, 0, 3.97]], "born_charges_e": [{"site": "Ba1", "mean": 2.96, "tensor": [[2.11, 0, 0], [0, 2.11, 0], [0, 0, 4.65]]}, {"site": "Ba2", "mean": 2.62, "tensor": [[2.85, 0, 0], [0, 2.85, 0], [0, 0, 2.18]]}, {"site": "Ba3", "mean": 2.68, "tensor": [[2.87, 0, 0], [0, 2.87, 0], [0, 0, 2.28]]}, {"site": "Ba4", "mean": 2.65, "tensor": [[2.85, 0, 0], [0, 2.85, 0], [0, 0, 2.27]]}, {"site": "Sc1", "mean": 3.93, "tensor": [[3.92, 0, 0], [0, 3.92, 0], [0, 0, 3.97]]}, {"site": "Sc2", "mean": 3.34, "tensor": [[3.28, 0, 0], [0, 3.28, 0], [0, 0, 3.46]]}, {"site": "Sc3", "mean": 3.88, "tensor": [[3.91, 0, 0], [0, 3.91, 0], [0, 0, 3.83]]}, {"site": "Al", "mean": 2.69, "tensor": [[2.49, 0, 0], [0, 2.49, 0], [0, 0, 3.09]]}, {"site": "O1", "mean": -2.21, "tensor": [[-1.53, 0, 0], [0, -1.53, 0], [0, 0, -3.57]]}, {"site": "O2", "mean": -2.6, "tensor": [[-2.02, 0, 0], [0, -3.33, 0.5], [0, 0.51, -2.43]]}, {"site": "O3", "mean": -2.36, "tensor": [[-1.95, 0, 0], [0, -2.72, -0.4], [0, -0.37, -2.4]]}, {"site": "O4", "mean": -2.44, "tensor": [[-1.83, 0, 0], [0, -3.1, 0.48], [0, 0.33, -2.37]]}], "infrared_active_frequencies_cm-1": [-80, 74, 87, 91, 99, 102, 115, 118, 133, 155, 177, 191, 231, 288, 299, 306, 321, 347, 363, 367, 395, 441, 443, 462, 484, 518, 611, 706, 746, 789, 997], "permittivity_that_each_adds": null, "other_optical_frequencies_cm-1": [-79, -57, -57, 26, 27, 40, 58, 68, 72, 74, 76, 78, 79, 87, 88, 89, 91, 91, 96, 98, 105, 105, 108, 113, 113, 116, 117, 121, 127, 131, 134, 134, 135, 149, 157, 162, 162, 165, 169, 169, 173, 185, 192, 200, 222, 230, 238, 250, 255, 279, 279, 282, 282, 287, 290, 303, 319, 321, 322, 327, 330, 334, 346, 362, 363, 364, 365, 365, 378, 378, 408, 421, 422, 422, 441, 443, 444, 463, 467, 482, 482, 484, 486, 486, 488, 494, 494, 534, 564, 564, 637, 637, 673, 697, 698, 708, 746, 746, 746, 794, 820, 820, 1011], "highest_polar_longitudinal_frequency_cm-1": 1011}, "ground_state": {"method": "r²SCAN", "program": "dft", "energy_above_hull_meV_per_atom": 0, "magnetic_order": "none"}, "notes_on_the_results": {"notes": ["The static permittivity is too unsure to count as a result. A vibration at Γ is imaginary, at 80i cm⁻¹, so in r²SCAN the crystal would distort, unless zero-point motion or heat holds it. The ions' response holds only at a minimum. Moving the atoms along the vibration at 80i cm⁻¹ would lower the space group to Ama2 or Amm2, or further, depending on how its components are combined. From the electrons and the real vibrations alone, the static permittivity would be 21.7 in the plane of a and b and 22.1 along c, with a mean of 21.8. That leaves out a polar vibration that came out imaginary or at zero, so a real crystal's value may be far higher for a field along that vibration's dipole.", "The lowest optical vibration's kinetic energy is 83% O and 16% Ba, and the highest one's 78% O and 22% Al.", "By site, the lowest vibration's kinetic energy is 39% O3, 39% O1 and 15% Ba1.", "The structure's symmetry forbids piezoelectricity."], "on_the_method": {"known_error": "In our tests against measurements, in r²SCAN, electronic permittivities under 5, in transition metals' compounds, were typically 10% off (4 crystals)."}}, "run_times": {"this_property": ["r²SCAN DFPT Γ-point phonons, permittivity and Born charges with their ground state (68 atoms, 25 k-points, further k-points of its own for the field's response): 7.8 min on 16 vCPUs (Intel Xeon)."]}}